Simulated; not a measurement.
{"formula": "SbOSe", "space_group": "C2", "property": "spin–orbit splittings at the band edges", "method": {"name": "r²SCAN with spin–orbit coupling", "program": "dft", "known_error": "In our tests on 11 semiconductors with no atom heavier than tellurium, r²SCAN's split-off energies were typically 5% under the measured ones (in Carrier and Wei, arXiv:cond-mat/0403409), while its gaps are usually too narrow, and its spin splittings have had only one test against measurement (Sakano et al., arXiv:1205.3005)."}, "notes": ["The bands, and so the gap, were made self-consistent with spin–orbit coupling, with no atom moved.", "Coordinates of k are in the reciprocal axes of the conventional cell."], "caution": "The crystal's structure or ground state is in some doubt; see the notes after the results.", "structure": {"cell": {"a": 14.984, "b": 3.969, "c": 4.316, "beta": 98.02}, "sites": [["Sb", "4c", 0.1641, 0, 0.3285], ["O", "4c", 0.2494, 0.8895, 0.7155], ["Se", "4c", 0.07, 0.417, 0.6622]], "relaxed_in": "r²SCAN+rVV10", "starting_structure": "a calculated one from the Alexandria database"}, "values": {"r²SCAN_gap_without_the_coupling_eV": 1.01, "r²SCAN_gap_with_the_coupling_eV": 0.94, "valence_top_at": "near k = (1.03, 0.01, −0.48)", "conduction_bottom_at": "near k = (0.46, 0, 0)", "valence_spin_splitting_meV": 18, "valence_spin_splitting_coefficient_α_eV_Å": 0.37, "conduction_spin_splitting_meV": 75}, "ground_state": {"method": "r²SCAN+rVV10", "program": "dft", "energy_above_hull_meV_per_atom": 116, "magnetic_order": "none"}, "notes_on_the_results": {"notes": ["Without the coupling, neither edge is a threefold level that lies clear of the other bands, so no split-off energy is given.", "Spins at the valence edge: the band's two branches lie 18 meV apart. The edge lies 0.028 Å⁻¹ from the zone-boundary point k = (1, 0, −0.5), where time reversal makes them meet, and 4.1 meV higher than the band there. Near that point they part by 2αk, with a linear coefficient α of 0.37 eV Å roughly along [0 0 1] and 0.08 across it. The spins keep mostly to one axis, along [2 0 3]. Their component along it makes up 92% of their squared length, with each direction of k weighted by its splitting squared. Rashba's pattern makes up 62% of the spins' squared length, with the same weights.", "Spins at the conduction edge: the band's two branches lie 75 meV apart. The edge lies 0.194 Å⁻¹ from Γ, where time reversal makes them meet, and 126 meV lower than the band there. That is more than the splitting, so the edge has been moved by something else, and no linear coefficient describes it. Close to Γ the band's branches part by 2αk, with α of 0.29 eV Å roughly along [1 0 0] and 0.07 across it, which doesn't count as the edge's.", "The remaining notes are on the crystal's structure and ground state.", "At its size, the gap in r²SCAN+rVV10 is typically 20 to 40% too narrow, by our tests, and can be under half the real one."]}, "run_times": {"this_property": ["r²SCAN single point, 2 runs (6 atoms): 10 s (100 k-points) and 13 s (336 k-points) on 4 vCPUs.", "r²SCAN single point with band energies, 3 runs (6 atoms, 100 k-points): from 12 s (bands at 40 k-points) to 19 s (bands at 158 k-points) on 4 vCPUs (Intel Xeon), summing to 43 s.", "r²SCAN+SOC single point with band energies (6 atoms, 100 k-points, with a search for the band edges over many further k-points): 21 s on 16 vCPUs (AMD EPYC).", "Together these used 10 vCPU-minutes."]}}